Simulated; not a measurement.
{"formula": "K2AcPuO6", "space_group": "P2_1/c", "property": "magnetic ordering temperature, exchange couplings and magnons", "method": {"name": "r²SCAN+U (U = 1 eV on Pu) fit to collinear orders' energies, with a classical Monte Carlo", "program": "The DFT code and UppASD 6.0.2", "known_error": "Our tests had too few crystals with such spins to give its error."}, "notes": ["The couplings are from the energies of collinear orders, with the relaxed crystal held. 17 runs were made, in cells of up to 40 atoms. The k-meshes have 16 to 36 points.", "The Curie–Weiss temperature is much rougher than an ordering temperature, and can have the wrong sign where couplings compete.", "With the same couplings, quantum spins S would have mean-field and Curie–Weiss temperatures (S + 1)/S times as large as these classical ones.", "With a U the couplings and magnons may still be too strong. Classical spins order too low, which can hide that in the temperature.", "The remaining notes are on the crystal's structure and ground state.", "With spin–orbit coupling a gap in r²SCAN+U is usually too narrow, so it needn't be nearer the real one than the gap without.", "r²SCAN+U can choose the wrong magnetic order, or give one to a crystal that really has none."], "caution": "The crystal's structure or ground state is in some doubt; see the notes after the results.", "structure": {"cell": {"a": 6.232, "b": 6.235, "c": 10.784, "beta": 125.13}, "sites": [["K", "4e", 0.2536, 0.0186, 0.7505], ["Ac", "2a", 0, 0, 0], ["Pu", "2d", 0.5, 0, 0.5], ["O", "4e", 0.2185, 0.0113, 0.2764], ["O", "4e", 0.2757, 0.6945, 0.029], ["O", "4e", 0.3392, 0.2447, 0.0308]], "relaxed_in": "r²SCAN+U (U = 1 eV on Pu)", "starting_structure": "a calculated one from the Alexandria database"}, "values": {"neel_temperature_K": null}, "ground_state": {"method": "r²SCAN+U", "program": "dft", "energy_above_hull_meV_per_atom": 15, "magnetic_order": "antiferromagnetic"}, "notes_on_the_results": {"notes": ["Because of the f moments of Pu, none of the figures below is given as a value.", "They are fitted to E = −Σ J e·e over pairs of unit vectors, so a positive J favours parallel spins. There are 6 couplings, out to 8.8 Å, which take in those of longer bonds. Of the couplings, 2 are too small to tell from none, and taken as none. The fit has no separate term for one bond within that reach, at 8.82 Å, so its coupling is either missing or taken in by others. The fit misses the energies by 0.02 meV per spin, where those energies span 4.1 meV per spin. The spins are Pu 1.0 μB, as their shares of the net moment when all are parallel. Spin–orbit coupling is left out, and the functional describes the f moments of Pu badly, so what follows may be far from the truth.", "The chief couplings in meV, each with the first atom's number of such neighbours and how their spins lie: Pu–Pu +0.02 (8 at 6.24 Å, half opposed), −1.36 (2 at 8.82 Å, opposed), −0.67 (2 at 8.82 Å, opposed).", "All of one atom's couplings add up to: Pu +4.06 meV. In such a sum each counts as positive where it favours this order. In the model, parallel spins lie 4.0 meV per spin above this order, with the structure held.", "In the model this order is stable against every small turn, so no spiral, canting or other order lies lower.", "In a classical Monte Carlo (UppASD) it orders at 7.9 K, against 16 K in mean field. The order's stiffness depends on distant couplings, which stand in for all longer ones, so the Monte Carlo's figure is rough. The Curie–Weiss temperature is −15 K for these classical spins.", "Magnons, by UppASD's linear spin-wave theory without anisotropy: their band is 8.3 meV wide, and long waves travel at 6.3 km/s. But the long waves depend too much on distant couplings for that to be given as a value.", "The remaining notes are on the crystal's structure and ground state.", "The ground state's moments on plutonium are the spins alone, without the orbital moments that spin–orbit coupling brings. The real moments on plutonium, and their order, may be quite different, or they may vanish.", "The ground state's band edges weren't searched for again with spin–orbit coupling, so its gap with that may be too wide."]}, "run_times": {"this_property": ["r²SCAN+U single point, 16 runs (spin-polarised): from 40 s (20 atoms, 36 k-points) to 95 s (40 atoms, 18 k-points) on 16 vCPUs (Intel Xeon), summing to 18 min.", "r²SCAN+U single point (20 atoms, 36 k-points, spin-polarised): 83 s on 4 vCPUs (Intel Xeon).", "UppASD, classical Heisenberg Monte Carlo temperature scan with the model's ground state and spin waves (4 spins and 24 couplings per cell, supercells of some thousands of spins): 23 s on 16 vCPUs (AMD EPYC).", "Together these used 4.9 vCPU-hours."]}}